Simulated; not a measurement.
{"formula": "NaBaScSi2O7", "space_group": "P2_1/m", "property": "large polarons", "method": {"name": "r²SCAN, by Fröhlich's model and Feynman's solution of it, from the band masses, the Born charges and the vibrations at Γ", "program": "dft", "known_error": "In our tests on six simple semiconductors and halides, the electrons' coupling lay within 20% of the value that follows from measurements in five (listed by Devreese, arXiv:cond-mat/0004497) and was half of it in CuCl (whose measured phonon we took from memory), and holes, edges of d or f bands and compounds of Pb, Bi or Po weren't tested."}, "notes": ["Masses are in electron masses, at the polar phonons' energy from each band edge, and α is the Fröhlich coupling. The model leaves out short-range forces, which can trap a carrier whatever its α.", "Here k is in the reciprocal vectors of the cell that is given.", "The remaining notes are on the crystal's structure and ground state.", "The gap in r²SCAN is typically 20 to 30% too narrow, by our tests."], "caution": "Some of these results are doubtful; see the notes after them.", "values": {"electron_frohlich_coupling": 3.6, "electron_polaron_binding_meV": 187, "electron_polaron_mass_m_e": 1.3, "hole_frohlich_coupling": null, "hole_polaron_binding_meV": null, "hole_polaron_mass_m_e": null, "mean_longitudinal_polar_phonon_meV": 49}, "structure": {"cell": {"a": 6.84, "b": 5.637, "c": 8.822, "beta": 109.45}, "sites": [["Na", "2e", 0.2285, 0.25, 0.0042], ["Ba", "2e", 0.206, 0.25, 0.5343], ["Sc", "2e", 0.8001, 0.25, 0.7335], ["Si", "2e", 0.5522, 0.25, 0.3193], ["Si", "2e", 0.8584, 0.25, 0.1562], ["O", "2e", 0.6129, 0.25, 0.1515], ["O", "2e", 0.763, 0.25, 0.4752], ["O", "2e", 0.8645, 0.25, 0.9757], ["O", "4f", 0.036, 0.5092, 0.7489], ["O", "4f", 0.4183, 0.0139, 0.3146]], "relaxed_in": "r²SCAN", "starting_structure": "a measured one from the Crystallography Open Database"}, "ground_state": {"method": "r²SCAN", "program": "dft", "energy_above_hull_meV_per_atom": 0, "magnetic_order": "none"}, "notes_on_the_results": {"notes": ["ε∞ is 3.04 and ε₀ is 15.7, and 1/ε∞ − 1/ε₀, as a mean over directions, is 0.261. The longitudinal polar modes that screen most lie between 16 and 134 meV. One mean stands for them only roughly.", "Electrons, at Γ: the conductivity mass is 0.57, and α uses ⟨√m⟩² = 0.57. Summed over the polar modes, α is 3.60, and with a mean phonon of 49 meV the length √(ħ/2mω) is 11.7 Å. The polaron is bound by 187 meV, and its mass is 1.3.", "Holes, at Γ: the conductivity mass is 1.9, and α uses ⟨√m⟩² = 2.4. Summed over the polar modes, α is 7.28, and with a mean phonon of 50 meV the length √(ħ/2mω) is 5.6 Å. The polaron is bound by 427 meV, and its mass is 86. With the band's anisotropy, the coupling is taken to add to the polaron's mass as α = 8.47 would in a round band. By direction and band, the masses run from about 1.3 to 13 or more, so one mass stands for them only roughly. The polaron's binding and mass are unsure, since so strongly coupled a carrier may well trap itself and hop, which a large polaron's model doesn't describe. None of these numbers for the holes counts as a value, since in r²SCAN another valley at the zone-boundary point k = (0.5, 0, 0), or a flat stretch of the band, lies within 0.05 eV of their edge, and the model leaves that out."]}, "run_times": {"this_property": ["r²SCAN DFPT Γ-point phonons, permittivity and Born charges with their ground state (24 atoms, 36 k-points, further k-points of its own for the field's response): 58 s on 16 vCPUs (AMD EPYC).", "r²SCAN single point with band energies, 3 runs (24 atoms, 36 k-points): from 8 s (bands at 16 k-points) to 19 s (bands at 105 k-points) on 16 vCPUs (AMD EPYC), summing to 36 s.", "Together these used 25 vCPU-minutes."]}}